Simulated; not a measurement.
{"formula": "YScAsSe", "space_group": "R3m", "property": "optical response and colour of a metal", "method": {"name": "r²SCAN", "program": "dft", "known_error": "In our tests on 21 metals, its reflectance near 633 nm missed the measured one by 4 percentage points in the median, but by 19 to 28 in copper, TiN and AuAl₂, and in an earlier test by 38 in VN."}, "notes": ["The spectrum is that of independent particles, without local fields or spin–orbit coupling. The free electrons' damping isn't calculated, but taken as 0.1 eV. The transitions between bands are smeared by 0.1 eV, and their lifetimes, which would smooth peaks and dips, are left out.", "A reflectance is a flat surface's at normal incidence, and the colour is that of its mirror reflection in daylight. They and ε are means over polarisations. The film is free-standing and has that mean ε, and the sunlight is AM1.5G. The sphere is far smaller than the wavelength, and a value for a range is a mean over photon energy. The dip is the lowest clear local minimum from 390 to 750 nm, and its place is only rough.", "The lowest plasmon is taken as the first energy at which ε₁ rises through zero with an ε₂ under 2, or under 5 if that zero is sharp. The strongest peak of energy loss can lie far higher. Over 8 eV ε₁ often grazes zero, so the plasmon can be many eV wide, and another zero could have counted. Its energy hasn't been tested against measurement."], "structure": {"cell": {"a": 3.916, "c": 20.497}, "sites": [["Y", "3a", 0, 0, 0], ["Sc", "3a", 0, 0, 0.1803], ["As", "3a", 0, 0, 0.5826], ["Se", "3a", 0, 0, 0.7617]], "relaxed_in": "r²SCAN", "starting_structure": "a calculated one from the Alexandria database"}, "values": {"unscreened_plasma_energy_of_free_electrons_eV": 3.1, "least_unscreened_plasma_energy_over_polarisations_eV": 1.51, "polarisation_of_plasmon_and_onset": "across c", "lowest_plasmon_eV": 17.0, "interband_onset_eV": 0.81, "reflectance_percent": {"450 nm": 33, "550 nm": 27, "633 nm": 26, "650 nm": 26}, "permittivity_at_633_nm": {"ε1": 5.1, "ε2": 5.1}, "dip_in_reflectance": {"wavelength_nm": 520, "reflectance_percent": 25}, "interband_ε2": {"0.5 eV": 0.0, "0.75 eV": 0.72, "1 eV": 5.5, "1.25 eV": 15, "1.5 eV": 10, "2 eV": 4.9, "3 eV": 7.9, "5 eV": 8.3}, "colour_CIELAB": {"L*": 59, "a*": 4, "b*": -7, "C*": 8}, "sunlight_absorbed_by_an_opaque_piece_percent": 64, "daylight_through_a_10_nm_film_percent": 57, "width_of_hyperbolic_range_eV": 0.45, "absorption_of_a_small_sphere_in_water_um2_per_um3": {"400 to 700 nm": 10, "700 to 1350 nm": 9.4}, "mean_interband_ε2_from_800_to_2500_nm": 6.7}, "ground_state": {"method": "r²SCAN", "program": "dft", "energy_above_hull_meV_per_atom": 84, "magnetic_order": "none"}, "notes_on_the_results": {"notes": ["The free electrons' plasma energy is 3.10 eV (3.6 across c and 1.5 along c). The plasmon is given for light polarised across c, where the crystal conducts best. That polarisation's ε₁ first rises through zero at 0.92 eV, but with an ε₂ of 4.0 that is too damped to count as a plasmon. With such a loss a zero counts only if its width is under a fifth of its energy, and this one's width is 0.20 eV, which depends on the assumed damping. The lowest zero that is sharp, or has little loss, is the plasmon at 17.00 eV.", "Up to 8 eV, the mean ε₂ of the transitions between bands has local peaks of 16 at 1.3 eV and 10 at 4.5 eV. For light polarised across c, the ε₂ of the transitions between bands first reaches 1 at 0.81 eV. A clear window, in which it stays under 1 just above the plasmon, is looked for only where the plasmon lies under 5 eV.", "At 633 nm, by axis, ε is 5.9 + 3.3i across c and 3.5 + 8.7i along c. Depending on the polarisation, it reflects 21% across c and 34% along c, a contrast of 13 points.", "Between 0.5 and 5 eV, a small sphere of it in water absorbs with its most prominent peak at 0.84 eV, where its cross-section for each volume is 17 μm² per μm³ and ε is −3.7 + 3.5i for the polarisation that absorbs most. By 5 eV that cross-section has risen further, to 44. The sphere's plasmon needs ε₁ near −3.5 and a small ε₂.", "From 0.39 eV to 0.84 eV the crystal is hyperbolic: ε₁ is negative for one polarisation and positive for another, and in both larger in size than ε₂. The loss matters least at 0.56 eV, where ε is −28 + 7.3i across c and 13 + 1.3i along c. Its lower end is set by the positive ε₁, and just beyond it ε is 3.5 + 3.9i along c. Its upper end is set by the negative ε₁, and just beyond it ε is −3.2 + 3.6i across c."]}, "run_times": {"this_property": ["r²SCAN single point with independent-particle optics (4 atoms, 864 k-points, 64 bands, k·p interpolation between the k-points): 78 s on 4 vCPUs (Intel Xeon)."]}}